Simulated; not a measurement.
{"formula": "NiAlAm3S7", "space_group": "P6_3", "property": "magnetic ordering temperature, exchange couplings and magnons", "method": {"name": "r²SCAN fit to collinear orders' energies, with a classical Monte Carlo", "program": "The DFT code and UppASD 6.0.2", "known_error": "On insulators in our tests, it came within a quarter of the measured ordering temperature for 8 of 17, and was mostly too high."}, "notes": ["These values belong to the calculated collinear order, which may well not be the real one, and another order would have others.", "The couplings are from the energies of collinear orders, with the relaxed crystal held. 24 runs were made, in cells of up to 48 atoms, of which 2 are left out, for moments that changed their sizes or directions. The k-meshes have 24 to 45 points. The order's distortion, which is averaged out of the structure, is left out of these runs too. It lowers the calculated order, so the model can understate that order's stability and its ordering temperature.", "The Curie–Weiss temperature is much rougher than an ordering temperature, and can have the wrong sign where couplings compete.", "For Cr, Mn, Fe and Ni, r²SCAN's couplings are about 1.2 to 2.2 times too strong (judging by Alaei et al., arXiv:2504.15764). Classical spins order too low, which partly hides that in the temperature.", "The remaining notes are on the crystal's structure and ground state.", "Nearly all the compounds of Am from which the hull is built are copies of like elements' compounds, so a missing competing phase is likelier than usual.", "A partly filled 5f shell has several states in r²SCAN, and a calculation can end in one that is up to 0.1 eV per atom above the lowest, with another gap and another ranking of the magnetic orders. In our tests against measurement, r²SCAN bound trivalent americium too weakly, by about 0.8 eV for each Am atom, and tetravalent by 0.4. So it can make americium divalent where it really isn't.", "The ground state's moments on americium are the spins alone, without the orbital moments that spin–orbit coupling brings. In trivalent americium, the usual kind, the orbital moment cancels the spin, so americium may really have no moment.", "r²SCAN puts the filled 5f levels of americium too high and the empty ones too low, so the real gap may be much wider than r²SCAN's.", "With spin–orbit coupling a gap in r²SCAN is usually too narrow, so it needn't be nearer the real one than the gap without.", "r²SCAN can choose the wrong magnetic order, or give one to a crystal that really has none."], "caution": "Some of these results are doubtful; see the notes after them.", "structure": {"cell": {"a": 9.761, "c": 6.23}, "sites": [["Ni", "2a", 0, 0, 0], ["Al", "2b", "1/3", "2/3", 0.0904], ["Am", "6c", 0.1459, 0.3764, 0.661], ["S", "2b", "1/3", "2/3", 0.4501], ["S", "6c", 0.0937, 0.2229, 0.2603], ["S", "6c", 0.0935, 0.573, 0.9433]], "relaxed_in": "r²SCAN", "starting_structure": "a guess, made by putting other elements into another crystal's structure, with its cell estimated from like compounds, by learned potentials and a fit to DFT's volumes"}, "values": {"curie_temperature_K": null}, "ground_state": {"method": "r²SCAN", "program": "dft", "energy_above_hull_meV_per_atom": 18, "magnetic_order": "ferrimagnetic"}, "notes_on_the_results": {"notes": ["Because of the f moments of Am, none of the figures below is given as a value.", "They are fitted to E = −Σ J e·e over pairs of unit vectors, so a positive J favours parallel spins. There are 16 couplings, out to 7.2 Å, which take in those of longer bonds. Of the couplings, 1 is too small to tell from none, and taken as none. The fit misses the energies by 1.4 meV per spin, where those energies span 40 meV per spin. So large a misfit could hide weak couplings that matter, so the results are rough. The spins are Ni 1.9 and Am 6.0 μB, by the orders' net moments. Spin–orbit coupling is left out, and the functional describes the f moments of Am badly, so what follows may be far from the truth.", "The chief couplings in meV, each with the first atom's number of such neighbours and how their spins lie: Ni–Ni −21.0 (2 at 3.11 Å, opposed), −28.2 (2 at 6.23 Å, parallel); Ni–Am −5.5 (3 at 3.36 Å, half opposed), −6.0 (3 at 3.84 Å, half opposed), +5.9 (3 at 5.22 Å, half opposed), −5.0 (3 at 6.13 Å, half opposed), +7.4 (3 at 6.98 Å, half opposed), +7.4 (3 at 7.23 Å, half opposed); Am–Am +14.9 (2 at 4.31 Å, parallel), +8.3 (2 at 4.47 Å, parallel), +3.1 (2 at 4.47 Å, parallel), +7.9 (2 at 5.52 Å, parallel), +6.0 (2 at 6.23 Å, parallel), +3.2 (2 at 6.83 Å, parallel), −5.8 (2 at 7.13 Å, parallel).", "All of one atom's couplings add up to: Ni −14.4, Am +75.3 meV. In such a sum each counts as positive where it favours this order. In the model, parallel spins lie 7.3 meV per spin above this order, with the structure held.", "Cooled in UppASD, the model ends in a spiral or canted state, 10 meV per spin below this order. That gain is 28.0% of the cooled state's energy. In that state the Ni–Ni pairs at 3.11 Å that are opposed in this order have a mean cosine of −0.22, and the Ni–Ni pairs at 6.23 Å that are parallel in this order have a mean cosine of −0.89.", "In a classical Monte Carlo (UppASD) the cooled state orders at 137 K, against 293 K in mean field. That state isn't the collinear order that was calculated. The Curie–Weiss temperature is +279 K for these classical spins. In a ferrimagnet the Curie–Weiss temperature describes only the susceptibility far above the transition, and says little about the transition itself.", "With the same couplings, quantum spins that all had one S would have mean-field and Curie–Weiss temperatures (S + 1)/S times as large as these classical ones. But the model's moments differ in size, and if the real spins do too, no such factor holds.", "The remaining notes are on the crystal's structure and ground state.", "In its magnetic order, a distortion shifts atoms by up to 0.02 Å, which is averaged out in the structure that is given."]}, "run_times": {"this_property": ["r²SCAN single point, 21 runs (spin-polarised): from 66 s (24 atoms, 45 k-points) to 9.9 min (48 atoms, 24 k-points) on 16 vCPUs, summing to 1.8 h.", "r²SCAN single point, 3 runs (48 atoms, 24 k-points, spin-polarised): 16 to 26 min each on 32 vCPUs (Intel Xeon), summing to 62 min.", "r²SCAN single point, with its SCF unconverged, 2 runs (48 atoms, 24 k-points, spin-polarised): 19 to 20 min each on 16 vCPUs (Intel Xeon).", "UppASD, classical Heisenberg Monte Carlo temperature scan with the model's ground state (8 spins and 82 couplings per cell, supercells of some thousands of spins): 30 s on 16 vCPUs (Intel Xeon).", "Together these used 73 vCPU-hours."]}}